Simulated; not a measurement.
{"formula": "Li4CdO3", "space_group": "R-3m", "property": "spin–orbit splittings at the band edges", "method": {"name": "r²SCAN with spin–orbit coupling", "program": "dft", "known_error": "In our tests on 11 semiconductors with no atom heavier than tellurium, r²SCAN's split-off energies were typically 5% under the measured ones (in Carrier and Wei, arXiv:cond-mat/0403409), while its gaps are usually too narrow, and its spin splittings have had only one test against measurement (Sakano et al., arXiv:1205.3005)."}, "notes": ["The bands, and so the gap, were made self-consistent with spin–orbit coupling, with no atom moved.", "The crystal has an inversion, which with time reversal keeps every level twofold, so no band's spins are split.", "Coordinates of k are in the reciprocal axes of the conventional cell.", "The remaining notes are on the crystal's structure and ground state.", "The gap in r²SCAN is typically 20 to 30% too narrow, by our tests."], "structure": {"cell": {"a": 3.265, "c": 24.193}, "sites": [["Li", "6c", 0, 0, 0.1933], ["Li", "6c", 0, 0, 0.4177], ["Cd", "3a", 0, 0, 0], ["O", "3b", 0, 0, 0.5], ["O", "6c", 0, 0, 0.2744]], "relaxed_in": "r²SCAN", "starting_structure": "a calculated one from the Open Quantum Materials Database"}, "values": {"r²SCAN_gap_without_the_coupling_eV": 3.16, "r²SCAN_gap_with_the_coupling_eV": 3.16, "valence_top_at": "zone-boundary point k = (0, 0, 1.5)", "conduction_bottom_at": "Γ", "valence_spin_splitting_meV": 0, "valence_spin_splitting_coefficient_α_eV_Å": 0, "conduction_spin_splitting_meV": 0, "conduction_spin_splitting_coefficient_α_eV_Å": 0}, "ground_state": {"method": "r²SCAN", "program": "dft", "energy_above_hull_meV_per_atom": 1, "magnetic_order": "none"}, "notes_on_the_results": {"notes": ["Without the coupling, neither edge is a threefold level that lies clear of the other bands, so no split-off energy is given."]}, "run_times": {"this_property": ["r²SCAN+SOC single point with band energies (8 atoms, 121 k-points, with a search for the band edges over many further k-points): 6 s on 16 vCPUs (Intel Xeon)."]}}